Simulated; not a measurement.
{"series": "Guests put into the same voids of amorphous TaN, in which only the guest changes", "guest": "K", "host": "amorphous TaN", "what": "One extra K atom, put in turn into each cell's roomiest void and the roomiest that lies 4.5 Å or more from that, and the lowest way that was found out of the place in which it comes to rest. That can be the site of a host atom, which it has pushed away. These are single hops, often uphill or with neighbours moving too, and not a path across the film.", "method": "Plane-wave PAW DFT in our DFT code, in neutral cells at the host's own lattice, with a Gaussian smearing of 0.1 eV and no vibrational terms. r²SCAN relaxed the atoms to about 0.025 eV/Å, and ran climbing-image elastic bands to 0.06, at the one k-point (¼, ¼, ¼) and without the program's default test that a top has only one unstable direction. Its energies are single points with a search for lower electronic states, on a shifted 2×2×2 mesh, with a smooth cutoff centred on 510 eV, and are extrapolated to no smearing. PBEsol and RPBE have the same structures, scaled to the host's volume in that functional, with no relaxation or search of their own, so a very low barrier can come out negative. They start from r²SCAN's state, or for a foreign guest from V to Ni afresh, with a moment on it.", "search": "The learned potential PET-MAD-S 1.6 let the guest fall, up to six times, to any lower state that it found within 2 Å or behind a barrier under 0.3 eV. It then pulled it in up to 16 directions until it rested in a well 2 Å or more away, and relaxed up to six of those paths. r²SCAN ran up to four of the lowest. From r²SCAN's start, another learned potential then made bands to up to 32 points around the guest, and r²SCAN ran up to three of the lowest. Where r²SCAN met a lower start, both searches proposed again from there, for up to six rounds in all. r²SCAN's lowest band from the last start that moves the guest 1.8 Å or more is given, with any that ends in a well preferred.", "definitions": "The solution energy is the cell's with the guest, less the host's and that of an atom of the guest's element. Where the host relaxed to a lower state once the guest was taken out, that state is the reference (host_settled_by_eV). The barrier is the path's top over its start, and the top over the element is the sum of those two. Any settling of the glass along the path counts in its top and end. Where the guest's resting place includes the chief moves of a still lower state, which the same cell reached once a guest was taken out in another run, that one is the reference (host_settled_in_another_run_by_eV). An element's reference is its crystal, relaxed in each functional: body-centred cubic K. A rate is (kT/h) exp(−barrier/kT), with that prefactor assumed, for a guest that is already at the start. It ignores the hop back, and so is no rate of diffusion. Neighbours lie within 0.45 Å of the sum of the two covalent radii. Charges and volumes are Bader's, and are null where the program warned of unstable basins at or beside the guest, and for Be, whose charges proved erratic. Moments are Hirshfeld's, and in a host that is otherwise no magnet a small one on the cell alone may be an artefact. atoms_near lists those within 3.6 Å of the guest, by their x, y and z from it in Å. band is at the one k-point, and gives each image's distance of the guest from its start in Å, and its energy in eV. Of the other bands, an unfinished one was usually stopped as too high, so its top is no saddle, and one to no well ends under 0.05 eV below its top. band's_warnings are the program's own codes. estimated_change_at_a_relaxed_volume_eV comes from the pressures and the bulk modulus, and isn't included in any value.", "lab_check": "This missed its check. It rests on three loose measurements of Cu's activation energy, with a mark of 25% on average. The last probably includes the energy of solution, and our mean top over the element is 58% under it. We found no value that we could use for amorphous Ta–N, Ta–Si–N, Ti–Si–N, W–N or a carbide. In 32 scored cases in metallic glasses the same barrier was on average 53% off, and too low in all. So these single hops' barriers and rates shouldn't be taken for those of long-range diffusion. No solution energy was checked.", "known_errors": "Sites differ, so in nitrides and carbides a case's mean solution energy has a standard error of about 0.24 eV (34% of its typical size), and its mean barrier one of 0.23 eV (18%). In other hosts those are 0.16 eV (26%) and 0.18 eV (16%). A missed path leaves a barrier too high, and a missed site leaves a solution energy too high and usually its barrier too low. A settling of the glass that no run exposed counts as binding, and leaves a solution energy too low. The later rounds of the search lowered the first round's top by over 0.1 eV in 161 of 791 voids. In 5% of hops the motion across the top is chiefly the host's, so the barrier of the guest's own step may differ. In 15 cases, a search twice as hard from another seed moved 90 solution energies by a mean of 0.24 eV (31% of their mean size): 22 down and 14 up by over 0.1 eV, and at worst by 2.0. It moved 88 barriers by a mean of 0.29 eV (22% of their mean size): 22 down and 24 up by over 0.1 eV, and at worst by 2.5. It moved those 15 cases' mean barriers by a mean of 0.16 eV (12% of their mean size). Going from the one k-point to the mesh moved 1309 barriers of voids and vacancies by a mean of 0.05 eV (5% of their mean size), and a 3×3×3 mesh then moved 16 voids' barriers by a mean of 0.02 eV (1% of their mean size). VASP's r²SCAN, on the same structures, differed from 23 barriers by a mean of 0.005 eV (0.5% of their mean size). The test of a top's order left 13 voids' barriers unchanged, 12 of them in metallic glasses. Three more, in trial cells of nitrides, gave no comparison, as the repeat found a lower start. No larger cell was tried.", "the_host": {"cells": "3 periodic cells with no surface, chosen from four or five for a low energy and no strong Bragg peak, though so small a cell can be partly ordered or demixed. Learned potentials quenched them from the melt (NEP89, under 1 GPa, at about 600 K/ps; PET-MAD-S 1.6 at about 300 K/ps), with springs to keep hot anions from pairing. The learned PET-MAD-S 1.6 annealed each briefly and kept whichever of 430 or more local disturbances, swaps of unlike atoms among them, lowered it, and r²SCAN relaxed it to about zero stress. Such a glass can still settle further, and a deposited film can be more porous, less pure or crystalline.", "atoms_in_a_cell": {"N": 56, "Ta": 56}, "in_r²SCAN_without_spin": {"density_g_cm3": 13.41, "one_cell's_rough_bulk_modulus_GPa": 250, "states_at_the_Fermi_level_per_eV_and_atom": 0.26, "mean_Bader_charges_e": {"N": -1.7, "Ta": 1.7}}}, "over_the_voids": {"solution_energy_eV": {"count": 6, "mean": {"r²SCAN": 2.19, "PBEsol": 1.92, "RPBE": 2.58}, "r²SCAN's_range": [1.07, 3.66], "r²SCAN's_standard_error": 0.38, "methods'_agreement_beyond_0.05_eV": {"on_each_member's_sign": {"agree": 6, "disagree": 0}, "on_each_pair's_order": {"agree": 14, "disagree": 1}}}, "barrier_eV": {"count": 5, "mean": {"r²SCAN": 2.72, "PBEsol": 2.78, "RPBE": 2.43}, "r²SCAN's_range": [1.39, 4.52], "r²SCAN's_standard_error": 0.53, "methods'_agreement_beyond_0.05_eV": {"on_each_member's_sign": {"agree": 5, "disagree": 0}, "on_each_pair's_order": {"agree": 10, "disagree": 0}}}, "top_over_the_element_eV": {"count": 5, "mean": {"r²SCAN": 5.14, "PBEsol": 4.91, "RPBE": 5.25}, "r²SCAN's_range": [2.88, 7.3], "r²SCAN's_standard_error": 0.71, "methods'_agreement_beyond_0.05_eV": {"on_each_member's_sign": {"agree": 5, "disagree": 0}, "on_each_pair's_order": {"agree": 9, "disagree": 0, "too_close_to_tell": 1}}}}, "voids": [{"cell": 1, "doubts": ["Some of these results are doubtful; see the notes after them."], "solution_energy_eV": {"r²SCAN": 1.86, "PBEsol": 1.7, "RPBE": 2.34}, "barrier_eV": {"r²SCAN": 3.08, "PBEsol": 3.12, "RPBE": 2.8}, "top_over_the_element_eV": {"r²SCAN": 4.94, "PBEsol": 4.82, "RPBE": 5.14}, "end_over_start_eV": {"r²SCAN": 2.19, "PBEsol": 2.16, "RPBE": 2.01}, "log10_of_the_hop's_rate_per_s": {"100 °C": {"r²SCAN": -28.7, "PBEsol": -29.2, "RPBE": -24.9, "spread": 4.3}, "400 °C": {"r²SCAN": -9.9, "PBEsol": -10.2, "RPBE": -7.8, "spread": 2.4}}, "host_settled_by_eV": {"r²SCAN": 0.46}, "in_r²SCAN": {"start's_distance_from_the_void_Å": 0.5, "at_the_start": {"neighbours": {"N": {"count": 8, "shortest_Å": 2.48, "mean_Å": 2.75}, "Ta": {"count": 13, "shortest_Å": 2.83, "mean_Å": 3.28}}, "charge_e": 0.62, "volume_Å³": 13.4, "moment_μB": 0.0, "atoms_near": "N 1.53 -1.95 -0.21; N -1.28 -2.30 -0.31; N -1.05 2.38 0.60; N -2.66 0.17 0.14; N 1.70 0.23 2.11; N -1.16 0.33 2.44; Ta 0.56 1.94 1.99; Ta 0.20 2.69 -1.07; Ta 0.12 -2.21 -1.88; N 1.75 2.43 0.21; N 1.15 -0.64 -2.75; Ta -2.32 -1.34 1.56; Ta 2.82 -0.47 -1.38; Ta 0.33 -1.08 3.05; Ta -2.55 1.79 -1.12; Ta -2.75 -1.32 -1.40; Ta 0.06 -3.30 0.86; Ta 2.83 -1.40 1.35; Ta -1.00 0.45 -3.38; Ta -2.62 1.60 1.83"}, "host_atoms_displaced_over_1_Å_at_the_start": {}, "rise_in_the_cell's_pressure_on_insertion_GPa": 1.98, "estimated_change_at_a_relaxed_volume_eV": {"solution_energy": -0.15, "barrier": -0.32}, "at_the_top": {"neighbours": {"N": {"count": 7, "shortest_Å": 2.3, "mean_Å": 2.66}, "Ta": {"count": 13, "shortest_Å": 2.62, "mean_Å": 3.52}}, "charge_e": 0.66, "volume_Å³": 13.8, "moment_μB": 0.0, "atoms_near": "N 1.81 -0.34 -1.37; N -1.28 -1.07 -1.67; N -1.00 1.67 1.64; N -1.73 -1.63 1.07; Ta 0.67 0.63 2.45; Ta -2.63 0.20 0.60; N 1.95 1.70 1.10; N 1.88 -1.03 1.90; Ta 0.33 -0.74 -2.87; Ta 2.97 0.06 0.34; N -2.53 1.59 -0.84; Ta -2.49 0.21 -2.47; Ta 0.73 3.32 0.98; Ta -2.58 -2.37 -0.69"}, "moving_most_across_the_top": "the guest", "at_the_end": {"neighbours": {"N": {"count": 6, "shortest_Å": 2.36, "mean_Å": 2.57}, "Ta": {"count": 11, "shortest_Å": 2.58, "mean_Å": 3.23}}, "charge_e": 0.6, "volume_Å³": 12.8, "moment_μB": 0.0}, "jump_Å": 3.19, "neighbours_left_behind": 14, "other_atoms_that_moved_over_1_Å": ["Ta 2.3"], "band": [[0.0, 0.0], [0.0, 0.01], [0.0, 0.31], [0.0, 0.42], [0.1, 0.6], [0.1, 0.94], [0.2, 1.39], [1.0, 2.36], [1.8, 2.93], [2.6, 2.48], [3.2, 2.02]], "other_bands'_tops_eV": ["8.07 (unfinished)"], "moved_with_spin": false, "rise_in_the_cell's_pressure_from_start_to_top_GPa": 2.19}, "notes_on_the_results": {"doubts": ["The host settled by 0.5 eV around this guest, so its cell is no longer quite the one that other guests met."]}}, {"cell": 1, "solution_energy_eV": {"r²SCAN": 2.78, "PBEsol": 1.9, "RPBE": 3.01}, "barrier_eV": {"r²SCAN": 4.52, "PBEsol": 4.76, "RPBE": 4.34}, "top_over_the_element_eV": {"r²SCAN": 7.3, "PBEsol": 6.66, "RPBE": 7.35}, "end_over_start_eV": {"r²SCAN": 3.28, "PBEsol": 3.33, "RPBE": 3.35}, "log10_of_the_hop's_rate_per_s": {"100 °C": {"r²SCAN": -48.2, "PBEsol": -51.4, "RPBE": -45.7, "spread": 5.7}, "400 °C": {"r²SCAN": -20.7, "PBEsol": -22.5, "RPBE": -19.3, "spread": 3.2}}, "host_settled_in_another_run_by_eV": {"r²SCAN": 0.46}, "in_r²SCAN": {"start's_distance_from_the_void_Å": 0.6, "at_the_start": {"neighbours": {"N": {"count": 5, "shortest_Å": 2.53, "mean_Å": 2.81}, "Ta": {"count": 12, "shortest_Å": 3.04, "mean_Å": 3.35}}, "charge_e": 0.63, "volume_Å³": 15.0, "moment_μB": 0.0, "atoms_near": "N -1.58 1.16 -1.60; N -0.47 -1.59 1.92; N 2.45 0.65 -0.99; Ta -0.08 -3.00 0.46; N 1.97 -2.18 0.94; Ta 1.63 -0.86 2.55; Ta -2.77 -0.63 -1.39; N -1.42 -2.61 -1.11; Ta -0.50 3.09 -0.50; Ta 2.39 2.05 0.72; N -3.03 -1.16 0.55; Ta -0.58 0.55 -3.25; Ta -2.24 -0.59 2.42; Ta 2.15 -0.85 -2.44; Ta 3.42 -0.60 0.38; N -1.33 1.08 3.07; Ta 0.36 2.21 2.81"}, "host_atoms_displaced_over_1_Å_at_the_start": {"N": 4, "Ta": 1}, "rise_in_the_cell's_pressure_on_insertion_GPa": 1.08, "estimated_change_at_a_relaxed_volume_eV": {"solution_energy": -0.07, "barrier": -0.35}, "at_the_top": {"neighbours": {"N": {"count": 6, "shortest_Å": 2.24, "mean_Å": 2.54}, "Ta": {"count": 9, "shortest_Å": 2.48, "mean_Å": 3.27}}, "charge_e": 0.61, "volume_Å³": 13.2, "moment_μB": 0.0, "atoms_near": "N -0.15 2.23 -0.23; N 0.24 -2.37 -0.02; N -1.72 -0.64 1.60; N 0.85 0.29 -2.29; Ta 0.24 -1.42 2.02; N 0.90 0.44 2.40; Ta 0.80 -1.80 -1.88; Ta -0.94 1.45 -2.13; Ta 0.25 2.40 1.76; N -2.59 1.44 -0.95; Ta 1.91 2.35 -1.18; Ta -3.18 0.65 0.77; N -2.08 -0.22 -2.81"}, "moving_most_across_the_top": "the guest", "at_the_end": {"neighbours": {"N": {"count": 6, "shortest_Å": 2.4, "mean_Å": 2.54}, "Ta": {"count": 11, "shortest_Å": 2.57, "mean_Å": 3.29}}, "charge_e": 0.6, "volume_Å³": 12.8, "moment_μB": 0.0}, "jump_Å": 3.51, "neighbours_left_behind": 12, "other_atoms_that_moved_over_1_Å": ["Ta 1.8", "N 1.2"], "band": [[0.0, 0.0], [0.0, -0.04], [0.1, 0.07], [0.0, 0.01], [0.2, 0.2], [0.7, 1.42], [1.6, 3.4], [2.6, 4.54], [3.3, 3.59], [3.5, 3.23], [3.5, 3.26]], "band's_warnings": ["neb_end_point"], "other_bands'_tops_eV": ["4.83"], "moved_with_spin": false, "rise_in_the_cell's_pressure_from_start_to_top_GPa": 2.76}}, {"cell": 2, "doubts": ["Some of these results are doubtful; see the notes after them."], "solution_energy_eV": {"r²SCAN": 1.49, "PBEsol": 1.31, "RPBE": 2.04}, "barrier_eV": {"r²SCAN": 1.39, "PBEsol": 1.21, "RPBE": 1.23}, "top_over_the_element_eV": {"r²SCAN": 2.88, "PBEsol": 2.52, "RPBE": 3.28}, "end_over_start_eV": {"r²SCAN": 0.84, "PBEsol": 0.56, "RPBE": 0.67}, "log10_of_the_hop's_rate_per_s": {"100 °C": {"r²SCAN": -5.9, "PBEsol": -3.4, "RPBE": -3.8, "spread": 2.5}, "400 °C": {"r²SCAN": 2.7, "PBEsol": 4.1, "RPBE": 3.9, "spread": 1.4}}, "in_r²SCAN": {"start's_distance_from_the_void_Å": 0.3, "at_the_start": {"neighbours": {"N": {"count": 8, "shortest_Å": 2.43, "mean_Å": 2.64}, "Ta": {"count": 13, "shortest_Å": 2.93, "mean_Å": 3.37}}, "charge_e": 0.67, "volume_Å³": 13.0, "moment_μB": 0.0, "atoms_near": "N -1.41 1.78 0.86; N -0.14 -2.21 1.19; N 1.72 0.40 1.81; N 0.13 -1.77 -1.80; N 2.21 -1.23 -0.24; N -2.36 -0.32 -1.30; N 1.69 2.05 -0.61; Ta -1.72 -2.27 -0.72; Ta -0.80 -0.21 -2.86; Ta 1.11 2.28 1.57; Ta 3.07 0.64 0.12; N -0.97 1.83 -2.36; Ta -2.42 1.84 -0.94; Ta 1.89 -1.72 1.90; Ta -2.04 0.72 2.47; N 1.17 0.46 -3.14; Ta 2.26 -1.14 -2.24; Ta 1.00 -3.21 -0.43; Ta 0.18 3.24 -1.13"}, "host_atoms_displaced_over_1_Å_at_the_start": {}, "rise_in_the_cell's_pressure_on_insertion_GPa": 1.95, "estimated_change_at_a_relaxed_volume_eV": {"solution_energy": -0.07, "barrier": -0.01}, "at_the_top": {"neighbours": {"N": {"count": 7, "shortest_Å": 2.45, "mean_Å": 2.65}, "Ta": {"count": 13, "shortest_Å": 2.85, "mean_Å": 3.38}}, "charge_e": 0.65, "volume_Å³": 13.4, "moment_μB": 0.0, "atoms_near": "N -1.39 1.88 0.74; N 2.21 -1.10 -0.15; N -0.17 -2.20 1.15; N 0.16 -1.75 -1.83; N 1.61 2.07 -0.70; N -2.37 -0.29 -1.35; Ta 0.80 2.38 1.36; Ta -1.71 -2.21 -0.74; Ta -0.79 -0.20 -2.92; N 2.11 1.10 2.03; Ta 3.07 0.85 0.14; Ta -2.43 1.85 -1.03; Ta -1.98 0.83 2.44; N -1.01 1.87 -2.49; Ta 1.99 -1.79 1.89; Ta 2.28 -1.08 -2.19; Ta 0.98 -3.19 -0.48; N 1.17 0.47 -3.18; Ta 0.13 3.30 -1.27"}, "moving_most_across_the_top": "N, 3.1 Å from the guest", "at_the_end": {"neighbours": {"N": {"count": 7, "shortest_Å": 2.59, "mean_Å": 2.8}, "Ta": {"count": 14, "shortest_Å": 2.84, "mean_Å": 3.51}}, "charge_e": 0.66, "volume_Å³": 14.6, "moment_μB": 0.0}, "jump_Å": 2.36, "neighbours_left_behind": 10, "other_atoms_that_moved_over_1_Å": ["N 1.6", "Ta 1.1"], "band": [[0.0, 0.0], [0.1, 0.62], [0.1, 1.51], [0.1, 1.1], [0.1, 0.68], [0.2, 1.05], [0.6, 1.22], [1.0, 1.33], [1.9, 1.02], [2.4, 0.81]], "band's_warnings": ["neb_end_point"], "other_bands'_tops_eV": ["2.67 (unfinished)"], "moved_with_spin": false, "rise_in_the_cell's_pressure_from_start_to_top_GPa": 0.2}, "notes_on_the_results": {"doubts": ["The motion across the top is chiefly that of other atoms, so the barrier of the hopping atom's own step may differ."]}}, {"cell": 2, "took_the_site_of_a_host_atom": "Ta", "no_barrier": "The search confirmed no path to another well. That sets no bound on its barrier.", "solution_energy_eV": {"r²SCAN": 1.07, "PBEsol": 0.86, "RPBE": 1.36}, "in_r²SCAN": {"start's_distance_from_the_void_Å": 2.1, "at_the_start": {"neighbours": {"N": {"count": 5, "shortest_Å": 2.53, "mean_Å": 2.73}, "Ta": {"count": 12, "shortest_Å": 3.27, "mean_Å": 3.59}}, "charge_e": 0.75, "volume_Å³": 16.2, "moment_μB": 0.0, "atoms_near": "N 2.50 0.23 -0.31; N -2.36 -1.04 0.35; N 0.62 -2.67 0.51; N -2.25 1.50 -0.91; N -0.73 2.52 1.17; Ta -0.71 3.05 -0.92; N 1.45 -1.62 -2.45; Ta -2.18 -2.05 -1.35; N 1.30 3.01 -0.49; Ta -2.37 -0.17 2.37; N 1.55 -0.83 2.86; Ta 3.01 -0.70 1.40; Ta 2.61 2.18 0.74; N 0.15 2.21 -2.71; Ta 0.58 -3.21 -1.39; N -1.45 -2.06 2.50; N -0.72 0.36 3.48; Ta 1.09 1.16 3.20"}, "host_atoms_displaced_over_1_Å_at_the_start": {"N": 4, "Ta": 2}, "rise_in_the_cell's_pressure_on_insertion_GPa": 2.73, "estimated_change_at_a_relaxed_volume_eV": {"solution_energy": -0.14}}}, {"cell": 3, "solution_energy_eV": {"r²SCAN": 2.3, "PBEsol": 1.99, "RPBE": 2.82}, "barrier_eV": {"r²SCAN": 2.64, "PBEsol": 2.85, "RPBE": 2.04}, "top_over_the_element_eV": {"r²SCAN": 4.94, "PBEsol": 4.84, "RPBE": 4.85}, "end_over_start_eV": {"r²SCAN": 2.24, "PBEsol": 2.59, "RPBE": 1.78}, "log10_of_the_hop's_rate_per_s": {"100 °C": {"r²SCAN": -22.7, "PBEsol": -25.7, "RPBE": -14.6, "spread": 11.1}, "400 °C": {"r²SCAN": -6.6, "PBEsol": -8.2, "RPBE": -2.1, "spread": 6.1}}, "in_r²SCAN": {"start's_distance_from_the_void_Å": 0.3, "at_the_start": {"neighbours": {"N": {"count": 8, "shortest_Å": 2.36, "mean_Å": 2.63}, "Ta": {"count": 12, "shortest_Å": 2.81, "mean_Å": 3.35}}, "charge_e": 0.67, "volume_Å³": 12.7, "moment_μB": 0.0, "atoms_near": "N 0.44 1.38 1.87; N 1.94 -0.92 -0.99; N -2.26 0.54 -0.67; N 0.17 -1.97 1.46; N 1.66 1.91 -0.84; N -1.14 -2.24 -1.19; Ta -1.48 -0.49 -2.34; Ta -2.18 1.55 1.16; N -0.41 1.27 -2.69; N -2.13 -0.19 2.14; Ta -0.36 -0.59 3.03; Ta 1.64 0.56 -2.61; Ta 2.16 -2.17 0.77; Ta 0.88 -2.44 -2.02; N -1.24 3.09 0.17; Ta 0.91 3.14 0.67; Ta 3.32 0.86 -0.10"}, "host_atoms_displaced_over_1_Å_at_the_start": {}, "rise_in_the_cell's_pressure_on_insertion_GPa": 1.65, "estimated_change_at_a_relaxed_volume_eV": {"solution_energy": -0.05, "barrier": -0.53}, "at_the_top": {"neighbours": {"N": {"count": 6, "shortest_Å": 2.3, "mean_Å": 2.48}, "Ta": {"count": 11, "shortest_Å": 2.83, "mean_Å": 3.37}}, "charge_e": 0.66, "volume_Å³": 13.1, "moment_μB": 0.0, "atoms_near": "N 0.91 -0.53 -2.05; N -0.31 2.15 -1.05; N -0.33 1.29 2.03; N 2.15 -0.21 1.24; N -0.83 -1.93 1.43; N -2.59 0.34 0.58; Ta 0.81 -2.68 0.46; Ta -1.76 -0.31 2.41; Ta -2.65 -0.57 -1.32; Ta 0.59 1.32 -2.79; Ta 0.23 3.01 0.93; Ta 1.55 1.02 2.68; Ta -2.37 2.36 -0.84"}, "moving_most_across_the_top": "N, 2.5 Å from the guest", "at_the_end": {"neighbours": {"N": {"count": 6, "shortest_Å": 2.29, "mean_Å": 2.47}, "Ta": {"count": 11, "shortest_Å": 2.83, "mean_Å": 3.38}}, "charge_e": 0.65, "volume_Å³": 13.0, "moment_μB": 0.0}, "jump_Å": 2.59, "neighbours_left_behind": 9, "other_atoms_that_moved_over_1_Å": ["Ta 1.5"], "band": [[0.0, 0.0], [0.1, 0.38], [0.4, 0.17], [0.6, 0.11], [0.4, 0.31], [0.4, 0.57], [0.9, 1.65], [1.6, 1.92], [2.2, 2.2], [2.5, 2.63], [2.6, 2.27]], "other_bands'_tops_eV": ["4.06 (unfinished)", "5.62 (unfinished)"], "moved_with_spin": false, "rise_in_the_cell's_pressure_from_start_to_top_GPa": 4.15}}, {"cell": 3, "took_the_site_of_a_host_atom": "N", "solution_energy_eV": {"r²SCAN": 3.66, "PBEsol": 3.75, "RPBE": 3.88}, "barrier_eV": {"r²SCAN": 1.98, "PBEsol": 1.95, "RPBE": 1.74}, "top_over_the_element_eV": {"r²SCAN": 5.64, "PBEsol": 5.7, "RPBE": 5.62}, "end_over_start_eV": {"r²SCAN": -2.17, "PBEsol": -2.37, "RPBE": -2.02}, "log10_of_the_hop's_rate_per_s": {"100 °C": {"r²SCAN": -13.8, "PBEsol": -13.5, "RPBE": -10.6, "spread": 3.2}, "400 °C": {"r²SCAN": -1.6, "PBEsol": -1.5, "RPBE": 0.1, "spread": 1.7}}, "host_settled_in_another_run_by_eV": {"r²SCAN": 0.38}, "in_r²SCAN": {"start's_distance_from_the_void_Å": 1.0, "at_the_start": {"neighbours": {"N": {"count": 7, "shortest_Å": 2.53, "mean_Å": 2.8}, "Ta": {"count": 11, "shortest_Å": 2.77, "mean_Å": 3.3}}, "charge_e": 0.65, "volume_Å³": 14.3, "moment_μB": 0.0, "atoms_near": "N -1.77 0.77 -1.64; N -2.22 -0.17 1.49; N 1.72 -2.05 -0.42; N -1.18 2.36 0.75; Ta 1.14 -2.08 1.43; N -0.51 -2.20 -1.65; Ta -0.83 1.39 2.51; Ta 1.34 -1.43 -2.28; N 2.40 -0.46 1.86; Ta -2.78 1.30 0.08; N 0.99 0.56 -2.90; Ta -0.49 1.90 -2.60; Ta -2.28 -1.29 -1.96; Ta 2.59 1.59 1.33; Ta 2.33 1.74 -1.59; N 0.47 3.11 -1.32; N -0.71 -2.96 1.57; Ta 0.60 3.43 0.73"}, "host_atoms_displaced_over_1_Å_at_the_start": {"N": 3, "Ta": 1}, "rise_in_the_cell's_pressure_on_insertion_GPa": 4.45, "estimated_change_at_a_relaxed_volume_eV": {"solution_energy": -0.39, "barrier": -0.37}, "at_the_top": {"neighbours": {"N": {"count": 6, "shortest_Å": 2.33, "mean_Å": 2.51}, "Ta": {"count": 11, "shortest_Å": 2.8, "mean_Å": 3.34}}, "charge_e": 0.64, "volume_Å³": 13.3, "moment_μB": 0.0, "atoms_near": "N -1.07 1.06 1.77; N -1.05 1.52 -1.55; N 2.38 -0.42 -0.20; N 0.62 -1.71 -1.68; N 0.19 -2.13 1.54; N -1.86 -1.84 -0.97; Ta -1.04 -0.63 -2.52; Ta 2.08 -1.18 1.50; Ta -1.71 2.44 0.30; Ta 2.28 -0.61 -2.07; Ta -0.56 -0.55 3.06; N -3.13 0.81 0.43; Ta -0.23 -3.25 -0.45; Ta -3.14 -1.16 0.34; Ta 0.34 2.08 2.66; Ta 0.34 2.52 -2.53"}, "moving_most_across_the_top": "N, 2.4 Å from the guest", "at_the_end": {"neighbours": {"N": {"count": 6, "shortest_Å": 2.35, "mean_Å": 2.69}, "Ta": {"count": 14, "shortest_Å": 2.96, "mean_Å": 3.51}}, "charge_e": 0.68, "volume_Å³": 14.5, "moment_μB": 0.0}, "jump_Å": 3.68, "neighbours_left_behind": 12, "other_atoms_that_moved_over_1_Å": ["Ta 2.7", "N 2.3", "N 1.5", "N 1.3", "N 1.0"], "band": [[0.0, 0.0], [0.1, 0.54], [1.2, 1.81], [1.2, 1.08], [1.2, 0.98], [1.4, 0.84], [1.4, 0.84], [1.4, 0.2], [2.0, 0.15], [3.3, 0.03], [3.7, -2.35]], "other_bands'_tops_eV": ["4.77 (unfinished)", "6.29 (unfinished)", "3.01 (unfinished)"], "moved_with_spin": false, "rise_in_the_cell's_pressure_from_start_to_top_GPa": 1.9}}], "run_times": ["a search for paths on the learned potential PET-MAD-S 1.6 (113 atoms): 3,582 s on 16 vCPUs (Intel Xeon).", "r²SCAN relaxations and elastic bands in our DFT code, for a guest in a void, 8 runs (112 to 113 atoms): 487 to 4,097 s each on 16 vCPUs (AMD EPYC, AMD EPYC 9755, Intel Xeon).", "searches for saddles and their ends with a learned potential, and not DFT, 6 runs (113 atoms): 5 to 69 s each on one shared H100.", "r²SCAN relaxations and elastic bands in our DFT code, for a guest in a void, 3 runs (113 atoms): 26 to 50 s each on one H100.", "searches for lower electronic states, and single points in r²SCAN, PBEsol and RPBE, in our DFT code, 7 runs (112 to 113 atoms): 1,120 to 10,539 s each on 16 vCPUs (AMD EPYC, AMD EPYC 9755, Intel Xeon).", "a search for paths on the learned potential PET-MAD-S 1.6 (113 atoms): 1,095 s on 4 vCPUs (AMD EPYC).", "r²SCAN relaxation of an element's crystal in our DFT code (1 atoms): 8 s on 8 vCPUs (AMD EPYC).", "PBEsol relaxation of an element's crystal in our DFT code (1 atoms): 7 s on 8 vCPUs (AMD EPYC).", "RPBE relaxation of an element's crystal in our DFT code (1 atoms): 8 s on 8 vCPUs (AMD EPYC).", "searches for lower electronic states, and single points in r²SCAN, PBEsol and RPBE, in our DFT code, 2 runs (112 atoms): 44 s each on one H100.", "searches for lower electronic states, and single points in r²SCAN, PBEsol and RPBE, in our DFT code (112 atoms): 43 s on one H200."]}